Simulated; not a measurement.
{"formula": "TbFe5P3", "space_group": "Pnma", "property": "electric field gradients and quadrupole couplings", "method": {"name": "r²SCAN", "program": "our DFT code", "known_error": "In our tests on 74 crystals, none a known magnet or with a U, 83 quadrupole couplings lay typically 10% from the measured ones, but small ones can be far off, and in four salts with nearly degenerate d orbitals Fe's Mössbauer splittings were mostly 1.6 to 3 times too large."}, "notes": ["The gradients are for atoms at rest. Vzz is the tensor's principal value of largest size. A site's number counts its element's sites in the structure's order.", "The gradients are those of the magnetic state, whose order, uneven filling of the orbitals or slight distortion can give a site a gradient or an asymmetry that the structure's symmetry forbids. Where it makes a site's atoms differ, the largest is given.", "In our tests on five metals of lanthanides with 4f in the core, each relaxed in both codes, our DFT code's and VASP's gradients at atoms other than the lanthanide and Pt differed by up to a quarter, and small ones and their asymmetries by more.", "The remaining notes are on the crystal's structure and ground state.", "Tb is calculated as trivalent, with its 4f electrons held in the core, so their moment and levels are left out. Its PAW file is pslibrary's, regenerated with an added f projector that was set by agreement with VASP.", "r²SCAN puts the magnetic metals Cr, Fe and Co too low in energy beside many of their compounds, so one that has been made can seem unstable, most of all where that element is among its competing phases.", "r²SCAN can give a metal moments that are too large, or that the real one lacks, and can choose the wrong order."], "caution": "Some of these results are doubtful; see the notes after them.", "values": {"sites": {"Tb": {"Vzz_1e21_V_per_m2": null}, "Fe1": {"Vzz_1e21_V_per_m2": -1.19, "asymmetry": 0.29, "Vzz_axis": "at 33° to its shortest bond (to P)"}, "Fe2": {"Vzz_1e21_V_per_m2": -1.05, "asymmetry": 0.69, "Vzz_axis": "at 63° to its shortest bond (to P)"}, "Fe3": {"Vzz_1e21_V_per_m2": -1.48, "asymmetry": 0.18, "Vzz_axis": "at 63° to its shortest bond (to P)"}, "Fe4": {"Vzz_1e21_V_per_m2": -5.92, "asymmetry": 0.1, "Vzz_axis": "towards a neighbouring P"}, "Fe5": {"Vzz_1e21_V_per_m2": 1.73, "asymmetry": 0.26, "Vzz_axis": "along b"}, "P1": {"Vzz_1e21_V_per_m2": -1.68, "asymmetry": 0.57}, "P2": {"Vzz_1e21_V_per_m2": -2.02, "asymmetry": 0.77}, "P3": {"Vzz_1e21_V_per_m2": 1.19, "asymmetry": 0.1}}}, "structure": {"cell": {"a": 12.294, "b": 3.631, "c": 10.752}, "sites": [["Tb", "4c", 0.2078, 0.25, 0.0874], ["Fe", "4c", 0.1829, 0.25, 0.7897], ["Fe", "4c", 0.1899, 0.25, 0.3805], ["Fe", "4c", 0.4353, 0.25, 0.9636], ["Fe", "4c", 0.4764, 0.25, 0.2201], ["Fe", "4c", 0.4966, 0.25, 0.5895], ["P", "4c", 0.1155, 0.25, 0.5879], ["P", "4c", 0.3786, 0.25, 0.7632], ["P", "4c", 0.3799, 0.25, 0.4115]], "relaxed_in": "r²SCAN", "starting_structure": "a calculated one from the Materials Project"}, "ground_state": {"method": "r²SCAN", "program": "our DFT code", "energy_above_hull_meV_per_atom": 16, "magnetic_order_without_4f_moments": "antiferromagnetic"}, "notes_on_the_results": {"notes": ["In 10²¹ V/m², Vzz comes out as −2.99 (asymmetry 0.56) at Tb. That isn't given as a value, since the 4f electrons are frozen as a round shell, which leaves out their own gradient.", "By Löwdin's projections, Fe3's d orbitals hold 6.91 electrons, and dxy + dx²−y² − (dxz + dyz)/2 − dz² is −0.10, with z along the axis of Vzz; Fe4's d orbitals hold 6.69 electrons, and dxy + dx²−y² − (dxz + dyz)/2 − dz² is −0.19, with z along the axis of Vzz; Fe5's d orbitals hold 6.82 electrons, and dxy + dx²−y² − (dxz + dyz)/2 − dz² is +0.05, with z along the axis of Vzz. These counts move charge from anions to cations, so they compare only between sites with like neighbours, and to about 0.03 electron. A positive imbalance makes Vzz more positive, but uneven p orbitals, which aren't counted, often outweigh it.", "At P1, P2 and P3, a coarser mesh of k-points may change the gradient by up to a quarter, or by 0.04 × 10²¹ V/m² where it is small."]}, "run_times": {"this_property": ["Our DFT code, r²SCAN single point with electric field gradients, 2 runs (36 atoms, spin-polarised): 2.6 min (108 k-points) and 4.2 min (240 k-points) on 16 vCPUs.", "Our DFT code, r²SCAN single point (36 atoms, 180 k-points, spin-polarised): 5.3 min on 16 vCPUs (Intel Xeon).", "Together these used 3.2 vCPU-hours."]}}